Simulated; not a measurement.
{"formula": "RbI", "space_group": "Fm-3m", "property": "relaxed structure and ground state", "method": {"name": "rVV10", "program": "VASP 6.6.1", "in_general": "The crystal is relaxed with density functional theory in VASP, a plane-wave PAW code, using rVV10, a nonlocal van der Waals functional, with spin. DFT starts from a learned potential's guess (PET-MAD or PET-OMat) where that lies near the starting structure, and from the starting structure too where the guess goes far. A few collinear magnetic orders are tried wherever a moment survives, and the relaxation keeps the starting symmetry unless such an order lowers it. All this is at 0 K, for perfectly ordered crystals, without zero-point energy, spin–orbit coupling or a Hubbard U. VASP gives the energies, forces and stresses, and our own optimiser moves the atoms and the cell, with the stress corrected for the finite cutoff.", "caveats": ["Spin–orbit coupling, which is left out, may narrow this gap. In our tests on 207 iodides, pooled over methods from PBE and r²SCAN to hybrids and G₀W₀, it took 0.2 eV off the gap in the median, and up to 0.5."]}, "structure": {"cell": {"a": 7.306}, "sites": [["Rb", "4a", 0, 0, 0], ["I", "4b", 0.5, 0.5, 0.5]], "relaxed_in": "rVV10", "starting_structure": "a measured one from the Crystallography Open Database", "before_relaxation": {"space_group": "Fm-3m", "cell": {"a": 7.329}, "sites": [["Rb", "4a", 0, 0, 0], ["I", "4b", 0.5, 0.5, 0.5]]}}, "values": {"volume_Å3_per_atom": 48.76, "density_g_per_cm3": 3.62, "formation_energy_eV_per_atom": -1.52, "band_gap_eV": 3.49, "least_direct_gap_eV": 3.49, "magnetic_order": "none"}, "measured": ["Measured at an unlisted temperature: a = 7.342 Å (Wyckoff, Crystal Structures, volume 1, 1963; COD 9008710). The relaxed volume is 1.5% smaller.", "The calculation began from the structure of COD 9009738 (the Crystallography Open Database).", "That cell is probably in kX units, and so 0.2% too short, which makes its volume 0.6% too small."], "notes_on_the_results": {"notes": ["Relaxed RbI: space group Fm-3m, 2 atoms in the primitive cell, 48.76 Å³ per atom, 3.62 g/cm³", "Neighbours: Rb has 6 I at 3.65 Å [RbI₆ octahedron]. I has 6 Rb at 3.65 Å.", "Formation energy: −1.520 eV per atom, from bcc Rb (space group Im-3m) and solid I₂ (space group Cmce).", "Magnetism: no moments survive from a start with parallel spins.", "Band gap (rVV10): 3.49 eV, direct, at Γ. Spin–orbit coupling, which is left out, may narrow this gap. In our tests on 207 iodides, pooled over methods from PBE and r²SCAN to hybrids and G₀W₀, it took 0.2 eV off the gap in the median, and up to 0.5."]}, "run_times": {"this_calculation": ["VASP, rVV10 single point (2 atoms, 4×4×4 k-mesh, spin-polarised, light settings): 15 s on 16 vCPUs (AMD EPYC).", "The learned potential PET-OMat, finite-difference Hessian to precondition DFT's relaxation, 2 runs (2 atoms): 8 to 9 s each on 4 vCPUs (AMD EPYC).", "VASP, rVV10 relaxation, 2 runs (2 atoms): 46 s (6×6×6 k-mesh, 3 steps) and 57 s (4×4×4 k-mesh, 4 steps) on 16 vCPUs (AMD EPYC).", "VASP, rVV10 single point with band energies (2 atoms, 5×5×5 k-mesh, bands at 31 k-points): 17 s on 16 vCPUs (AMD EPYC).", "Together these used 37 vCPU-minutes."]}}